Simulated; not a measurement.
{"formula": "ZrTiSb", "space_group": "Pnma", "property": "altermagnetism and spin splitting", "method": {"name": "r²SCAN", "program": "dft", "known_error": "Its classing of a given order agreed with a second analysis for all 137 antiferromagnets in our tests, so it is as sure as the calculated order and structure."}, "notes": ["In the calculated order, spins are opposed in half of the Ti–Ti pairs at 2.86 Å and in all at 3.86 Å. The real crystal's pattern can be another.", "The values leave out spin–orbit coupling.", "The remaining notes are on the crystal's structure and ground state.", "r²SCAN can give a metal moments that are too large, or that the real one lacks, and can choose the wrong order."], "caution": "The crystal's structure or ground state is in some doubt; see the notes after the results.", "values": {"is_altermagnet": false, "largest_spin_moment_within_a_sphere_μB": 0.67, "best_other_order_less_best_altermagnet_meV_per_magnetic_atom": -24}, "structure": {"cell": {"a": 7.243, "b": 3.861, "c": 8.867}, "sites": [["Zr", "4c", 0.0559, 0.25, 0.1638], ["Ti", "4c", 0.1269, 0.25, 0.558], ["Sb", "4c", 0.2479, 0.25, 0.8588]], "relaxed_in": "r²SCAN", "starting_structure": "a calculated one from the Alexandria database"}, "ground_state": {"method": "r²SCAN", "program": "dft", "energy_above_hull_meV_per_atom": 0, "magnetic_order": "antiferromagnetic"}, "notes_on_the_results": {"notes": ["It isn't an altermagnet, since a translation takes one spin's atoms to the other's, which makes the two spins' bands the same at every k-point. Of the orders that were searched, the best altermagnet lies 24 meV per Ti higher. That compares the best order of each sort on the structure and k-points of the search's rougher runs, and so leaves out what each gains by relaxing.", "The remaining notes are on the crystal's structure and ground state.", "In its magnetic order, a distortion shifts atoms by up to 0.03 Å, which is averaged out in the structure that is given."]}}